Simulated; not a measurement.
{"formula": "LaRu4Sb12", "space_group": "Im-3", "property": "the elastic constants, and the bulk, shear and Young's moduli", "method": {"name": "small strains, starting from the crystal as relaxed in MS2", "program": "VASP 6.6.1", "run_in": "MS2", "as_run": ["VASP strained the relaxed crystal, in MS2."], "in_general": "The cell is strained slightly along each independent direction, its atoms are relaxed, and the elastic constants are read from the stresses, in the ground state's own method and magnetic order. The moduli are Hill's means for a dense polycrystal at 0 K. They say how a perfect crystal gives at first, and nothing of when it yields or breaks. Our DFT code, VASP or ABINIT gives the forces and stresses, and our own scripts fit the constants to them. Outside our DFT code they also relax the atoms, and they correct VASP's stress for its cutoff."}, "notes": ["VASP strained the relaxed crystal, in MS2."], "values": {"bulk_modulus_in_GPa": null, "shear_modulus_in_GPa": null, "Young's_modulus_in_GPa": null}, "structure": {"cell": {"a": 9.295}, "sites": [["La", "2a", 0, 0, 0], ["Ru", "8c", 0.25, 0.25, 0.25], ["Sb", "24g", 0, 0.1587, 0.3413]], "relaxed_in": "MS2", "starting_structure": "a calculated one from the Materials Project"}, "notes_on_the_results": {"notes": ["Stiffness: no result. A strained cell's calculation didn't finish."]}, "run_times": {"this_calculation": ["The learned potential PET-OMat, finite-difference Hessian to precondition DFT's relaxation (17 atoms): 12 s on 4 vCPUs (AMD EPYC).", "VASP, MS2 relaxation in a fixed cell for the elastic constants, unfinished (17 atoms, 7×7×7 k-mesh): 5.0 h on 32 vCPUs (AMD EPYC).", "Together these used 160 vCPU-hours."]}}